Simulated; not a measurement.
{"formula": "Ba5Cr5O14", "space_group": "C2/m", "property": "orbital make-up of the electronic states", "method": {"name": "r²SCAN+U (U = 1 eV on Cr), with Löwdin's projections of the states", "program": "our DFT code", "known_error": "In our tests on eleven compounds of Cr to Ni, VASP's U, which acts on other orbitals than our DFT code's, gave the d states 1 to 9 points more of the valence edge, in one made the lowest empty state another band's, and moved the d states' centre up by up to 0.4 eV and the anion's p down by up to 0.6 in the five where those were compared, while another choice of orbitals often changes a share by 10 to 60% of itself."}, "notes": ["Our DFT code projects the states on free atoms' orbitals, made orthogonal by Löwdin's method, and our own script averages over energy, so counts and shares are approximate.", "A shell's centre is the mean energy of the middle 80% of its filled states, over all its element's atoms, and its marks are the means around their 10% and 90% points. Its count includes its share of the bonds, so a formally empty shell has one too.", "What a shell has below the lowest energy that is counted, as in the 2s bands of N, O and F, is left out, so its count can be short.", "Energies are from the valence-band top, and states are counted down to −12 eV, or −17 for Ba 5p. A shell may have gaps between its marks, so its centre is a mean and needn't be a level. Weight in a distant band can pull a mark far out, and the centre too.", "The U lowers the filled states of the shell that it acts on and raises the empty ones, so these figures depend on its size.", "The shares of the highest filled and the lowest empty state are means over any states that are degenerate with them. Those within 0.3 eV can differ, since a flatter band nearby can outweigh that state.", "The rest of the states lies in shells that aren't named, such as most elements' outer s, or in no orbital, as between the atoms. Most metals' empty p shells aren't projected on, so their neighbours' counts and shares take in part of that weight.", "The empty d shell of Ba is projected on for the shares, and not for the counts.", "The d shell of Ba is wide enough to take in part of the neighbours' states, so its weight in the filled states can be too high.", "These states are calculated without spin–orbit coupling, which would split Ba 5p.", "The remaining notes are on the crystal's structure and ground state.", "In our tests on oxides, the gap in r²SCAN with a U missed measured ones by 0.5 eV on average, and was about as often too wide as too narrow.", "r²SCAN+U can choose the wrong magnetic order, or give one to a crystal that really has none.", "With a U, an order of the d orbitals can distort a crystal far more than it really does."], "caution": "The crystal's structure or ground state is in some doubt; see the notes after the results.", "structure": {"cell": {"a": 9.958, "b": 5.726, "c": 11.945, "beta": 90.3}, "sites": [["Ba", "2a", 0, 0, 0], ["Ba", "4i", 0.332, 0, 0.5781], ["Ba", "4i", 0.3346, 0, 0.2304], ["Cr", "2c", 0, 0, 0.5], ["Cr", "4i", 0.0038, 0, 0.2899], ["Cr", "4i", 0.332, 0, 0.8665], ["O", "4i", 0.1529, 0, 0.3972], ["O", "4i", 0.1658, 0, 0.8064], ["O", "4i", 0.3324, 0, 0.008], ["O", "8j", 0.0723, 0.2241, 0.6004], ["O", "8j", 0.0842, 0.2498, 0.1918]], "relaxed_in": "r²SCAN+U (U = 1 eV on Cr)", "starting_structure": "a calculated one from the Materials Project"}, "values": {"filled_shells": {"Ba 5p": {"electrons_per_atom": 5.9, "centre_eV": -11.92, "lower_mark_eV": -12.4, "upper_mark_eV": -10.6}, "Cr 3d": {"electrons_per_atom": 4.0, "centre_eV": -3.39, "lower_mark_eV": -5.3, "upper_mark_eV": -0.6}, "O 2p": {"electrons_per_atom": 5.1, "centre_eV": -3.57, "lower_mark_eV": -5.3, "upper_mark_eV": -1.7}}, "shares_within_0.3_eV_of_the_valence_band_top_percent": {"Cr 3d": 49, "O 2p": 46, "Ba 5d": 2, "the rest": 3}, "shares_within_0.3_eV_of_the_conduction_band_bottom_percent": {"Cr 3d": 70, "O 2p": 25, "Ba 5d": 3, "the rest": 3}, "shares_of_the_highest_filled_state_percent": {"O 2p": 48, "Cr 3d": 47, "Ba 5d": 2, "the rest": 2}, "shares_of_the_lowest_empty_state_percent": {"Cr 3d": 74, "O 2p": 18, "Ba 5d": 5, "the rest": 3}}, "ground_state": {"method": "r²SCAN+U", "program": "our DFT code", "energy_above_hull_meV_per_atom": 0, "magnetic_order": "ferrimagnetic"}, "notes_on_the_results": {"notes": ["The highest energy at which Ba 5p holds most of the states is −11.46 eV, and the next band begins 5.35 eV above that.", "The remaining notes are on the crystal's structure and ground state.", "The crystal's structure is within 0.1 Å of space group P-3m1.", "The crystal's relaxation began in space group P-3m1 with 24 atoms in the primitive cell, and didn't keep that symmetry.", "The electrons with a U may settle in several states, and this is the lowest that a search found in this cell."]}, "run_times": {"this_property": ["Our DFT code, r²SCAN+U single point with density of states, 2 runs (24 atoms, 108 k-points, 605-point k-mesh for the density of states, spin-polarised): 2.1 to 2.4 min each on 16 vCPUs (AMD EPYC).", "Of these, the runs added for the analysis of the shells (methods run: r²SCAN+U) used 34 vCPU-minutes.", "Of these, the runs added for the analysis of the band edges (methods run: r²SCAN+U) used 38 vCPU-minutes.", "A calculation may also rest on runs that weren't added for it."]}}